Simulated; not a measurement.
{"step": "H in the S vacancy → the vacancy + H on a nearby anion, in a cell of charge +1", "site": "a vacancy of S", "place": "1.5 Å into the monolayer MoS₂ from interface 2, monolayer MoS₂ over amorphous SiO₂", "stack": "amorphous SiO₂ on monolayer MoS₂", "model": "The clean cell has 183 atoms and is 12.7 × 11.0 Å in the plane. It repeats 6 Å of monolayer MoS₂ and 16 Å of amorphous SiO₂, with no vacuum. The periodic stack alternates unstrained monolayer MoS₂ with amorphous SiO₂, whose outermost O atoms are 14 Å apart, across van der Waals gaps. The oxide's faces have 2.9 hydroxyl groups per nm². The oxide was melted and quenched alone, between flat walls, on the learned potential NEP89, and then annealed on the learned potential PET-MAD, while a restraint kept the film from polarising along the normal. This one was chosen from 8 that r²SCAN+rVV10 relaxed, by their energies, gaps, built-in fields and odd coordinations. r²SCAN+rVV10 aged it by keeping whichever of 84 local disturbances lowered it, and relaxed its atoms and its period. It is one model of many possible local structures.", "method": "Plane-wave PAW DFT in our DFT code, with waves that fade out about a cutoff of 510 eV and end at 561, the one k-point (¼, ¼, ¼) and 0.01 eV of Gaussian smearing. A model of springs sketched routes for this step, with its possible partners and the sides from which they meet. A learned potential followed those, and proposed 4 routes. The meta-GGA r²SCAN took a single point at each one's top, and relaxed the ends of each, with all atoms free in a fixed lattice. It ran a climbing-image nudged elastic band of five inner images on 3 of them, and the one with about the lowest top is given, with a preference for the named bonds and for low ends. The screened hybrid HSE06 then relaxed that route's ends and band again. The values in the double range-separated hybrid HISS are single points on HSE06's structures. In this stack r²SCAN has rVV10 and HSE06 has D3(BJ), and the others have no dispersion. A charge's periodic images are removed by this study's own solution of Komsa and Pasquarello's model for layered dielectrics. A band edge is the bulk's in the same functional, lined up by the potential in its layer. In the model that corrects for periodic images, the sheet has its bulk crystal's permittivities over one layer's spacing, and a further 0.6 Å of vacuum, with smoothed edges, parts it from the insulator on each side. That width was fitted to the far atoms' potentials in 58 charged states of such stacks with glasses, and in five with h-BN. Every functional's start, top and end were solved with a search for lower electronic states. This is one step at one site of one model, and another mechanism can be lower. The energies have no vibrations, tunnelling or temperature.", "known_errors": "Against 10 measured activation energies of H₂'s reaction with dangling bonds and of the H's loss, with zero-point terms, HSE06 was 0.35 eV off on average (16% of their size). That missed our marks, but beat predicting no change between like cases. The others' mean misses were: HISS 0.36 eV (17%), r²SCAN 0.39 eV (18%). At the Si and Ge of a channel, its barriers counted from H₂ in the gas were on average 0.33 eV too low (21%), and its energies to free an H atom 0.48 eV too high (18%). Some of the measured barriers count from H₂ dissolved in the oxide, which could move that first error by 0.1 eV (6%) either way. Those are all in Si, SiGe, SiC or SiO₂, and no other material's, passivant's or step's energy was checked. In 162 cases drawn at random, a wider search from another seed found a top over 0.1 eV lower in r²SCAN for 11, by up to 1.05 eV (65% of its barrier). In 124 cases, VASP's r²SCAN barrier on the same structures differed by 0.01 eV on average (0.9%).", "notes": ["In HSE06 and r²SCAN an atom over 5 Å away moves by over 0.4 Å between the ends, so the energies may include a change in the stack itself."], "conventions": "The reaction energy is the end's less the start's. Each is this route's own local minimum, with the reactants or the products side by side, and their lowest form can lie well under it. Atoms keep their numbers in the clean stack, but for added ones and the site's own H, which follow those, and z runs across the layers. Each near atom is given in one periodic image, so a bond may cross the cell's edge. An IAO charge is an atom's charge in our DFT code's intrinsic atomic orbitals. This thin cell's gap is wider than the bulk's, so it can hold a carrier on atoms that it would leave in a thick layer.", "bonds_in_HSE06": {"broken": ["Mo9–H184", "Mo12–H184", "Mo41–H184"], "formed": ["O147–H184"]}, "barrier_eV": {"HSE06": 1.71, "HISS": 1.75, "r²SCAN": 1.67}, "reverse_barrier_eV": {"HSE06": 1.05, "HISS": 1.2, "r²SCAN": 0.99}, "reaction_energy_eV": {"HSE06": 0.66, "HISS": 0.54, "r²SCAN": 0.68}, "agreement_of_the_functionals": {"spread_of_the_barrier": "0.08 eV, or 5% of HSE06's barrier", "all_give_the_reaction_energy_one_sign": true}, "paths": {"HSE06": {"distance_along_it_angstrom": [0.0, 1.31, 2.76, 4.3, 6.12, 7.39, 8.46], "uncorrected_energy_eV": [0.0, 0.78, 1.7, 1.05, 1.01, 0.62, 0.61], "lengths_angstrom": {"Mo9–H184": [2.05, 3.04, 4.38, 5.78, 5.93, 6.59, 6.52], "Mo12–H184": [2.06, 1.78, 2.49, 3.54, 3.66, 4.38, 4.33], "Mo41–H184": [2.05, 2.57, 3.77, 4.69, 4.79, 5.38, 5.28], "S44–H184": [3.17, 2.25, 1.37, 1.37, 1.42, 2.08, 2.05], "O147–H184": [5.91, 4.82, 3.48, 2.0, 1.63, 1.0, 1.0]}}, "r²SCAN": {"distance_along_it_angstrom": [0.0, 1.16, 2.86, 4.28, 5.75, 6.94, 8.48], "uncorrected_energy_eV": [0.0, 0.5, 1.66, 1.09, 1.03, 0.66, 0.65], "lengths_angstrom": {"Mo9–H184": [2.05, 2.82, 4.38, 5.71, 5.95, 6.63, 6.53], "Mo12–H184": [2.06, 1.83, 2.52, 3.53, 3.68, 4.42, 4.36], "Mo41–H184": [2.05, 2.34, 3.74, 4.66, 4.82, 5.45, 5.32], "S44–H184": [3.17, 2.46, 1.37, 1.37, 1.41, 2.1, 2.05], "O147–H184": [5.9, 5.02, 3.49, 2.1, 1.7, 1.01, 1.01]}}}, "hydrogen's_vibrations_in_r²SCAN": {"moving_atoms_with_all_others_held": ["H184"], "harmonic_modes_per_cm": {"start": [771, 786, 1055], "top": ["541i", 518, 2370], "end": [585, 1226, 2817]}, "zero_point_energy_to_add_eV": {"barrier": {"H": 0.017, "D": 0.012}, "reverse_barrier": {"H": -0.108, "D": -0.076}, "reaction_energy": {"H": 0.125, "D": 0.088}}}, "rates": {"about": "Estimates as (kT/h) exp(−barrier/kT), with any zero-point term above, and with no entropy or tunnelling. They are for atoms that already lie as at that end, so the supply of a reactant isn't in them. A barrier under 0.15 eV has none, nor has a path with no top between its ends, or an end that is held or that lies over a dip. The isotope ratio is from the harmonic partition functions of the modes above. An error of 0.1 eV is a factor of 18 at 125 °C, and of 6 at 400 °C.", "forward at 125 °C": {"log10_per_second": {"HSE06": -8.9, "HISS": -9.4, "r²SCAN": -8.4}, "spread_in_decades": 1.0, "rate_over_that_with_D_for_every_moving_H": 0.9}, "forward at 400 °C": {"log10_per_second": {"HSE06": 0.2, "HISS": -0.1, "r²SCAN": 0.5}, "spread_in_decades": 0.6, "rate_over_that_with_D_for_every_moving_H": 1.1}, "reverse at 125 °C": {"log10_per_second": {"HSE06": 1.0, "HISS": -0.9, "r²SCAN": 1.8}, "spread_in_decades": 2.7, "rate_over_that_with_D_for_every_moving_H": 2.5}, "reverse at 400 °C": {"log10_per_second": {"HSE06": 6.1, "HISS": 5.0, "r²SCAN": 6.5}, "spread_in_decades": 1.5, "rate_over_that_with_D_for_every_moving_H": 1.8}}, "electrons_in_HSE06": {"gap of monolayer MoS₂, eV": 2.12, "start": {"iao_charges": {"H184": -0.24, "Mo9": 0.46, "Mo12": 0.45, "Mo41": 0.46, "S44": -0.16}, "localised orbitals over the valence edge of monolayer MoS₂": [{"eV": 0.83, "spin": "both", "filling": 0.0, "largest_shares": {"Mo9": 0.21, "Mo12": 0.18, "Mo41": 0.12, "H184": 0.08}}]}, "top": {"iao_charges": {"H184": 0.17, "Mo9": 0.39, "Mo12": 0.35, "Mo41": 0.38, "S44": -0.06}, "localised orbitals over the valence edge of monolayer MoS₂": [{"eV": -0.83, "spin": "both", "filling": 1.0, "largest_shares": {"Mo12": 0.12, "Mo9": 0.12, "Mo41": 0.11, "S4": 0.06}}, {"eV": 1.0, "spin": "both", "filling": 0.0, "largest_shares": {"Mo9": 0.26, "Mo12": 0.19, "Mo41": 0.07}}]}, "end": {"iao_charges": {"H184": 0.39, "Mo9": 0.39, "Mo12": 0.37, "Mo41": 0.38, "S44": -0.26}, "localised orbitals over the valence edge of monolayer MoS₂": [{"eV": -0.52, "spin": "both", "filling": 1.0, "largest_shares": {"Mo9": 0.11, "Mo41": 0.11, "Mo12": 0.1, "S4": 0.06}}, {"eV": 1.39, "spin": "both", "filling": 0.0, "largest_shares": {"Mo12": 0.27, "Mo9": 0.21, "Mo41": 0.1}}]}}, "ends_in_HSE06": {"start": [{"atom": "H184", "bonds_angstrom": {"Mo9": 2.049, "Mo41": 2.052, "Mo12": 2.058}, "bond_angles_degrees": [98.6, 98.8, 98.8]}, {"atom": "Mo9", "bonds_angstrom": {"H184": 2.049, "S4": 2.368, "S10": 2.378, "S2": 2.378, "S3": 2.38, "S11": 2.38}}, {"atom": "Mo12", "bonds_angstrom": {"H184": 2.058, "S4": 2.366, "S44": 2.376, "S43": 2.376, "S13": 2.377, "S14": 2.378}}, {"atom": "Mo41", "bonds_angstrom": {"H184": 2.052, "S4": 2.372, "S30": 2.374, "S33": 2.376, "S34": 2.38, "S31": 2.385}}, {"atom": "S44", "bonds_angstrom": {"Mo12": 2.376, "Mo42": 2.382, "Mo48": 2.407}, "bond_angles_degrees": [82.4, 83.0, 83.7]}], "end": [{"atom": "H184", "bonds_angstrom": {"O147": 1.002}}, {"atom": "Mo9", "bonds_angstrom": {"S4": 2.35, "S10": 2.374, "S2": 2.377, "S3": 2.377, "S11": 2.378}}, {"atom": "Mo12", "bonds_angstrom": {"S4": 2.346, "S13": 2.373, "S14": 2.377, "S43": 2.38, "S44": 2.381}}, {"atom": "Mo41", "bonds_angstrom": {"S4": 2.354, "S30": 2.371, "S33": 2.375, "S34": 2.381, "S31": 2.383}}, {"atom": "S44", "bonds_angstrom": {"Mo42": 2.38, "Mo12": 2.381, "Mo48": 2.419}, "bond_angles_degrees": [83.0, 83.2, 84.6]}]}, "near_atoms_in_HSE06_angstrom": {"start": {"H184": [0.85, -1.98, 1.35], "S44": [-0.71, 0.73, 0.79], "Mo12": [0.84, -0.18, 2.34], "S14": [2.41, 0.73, 0.8], "S34": [-2.27, -1.98, 0.79], "Mo42": [-2.29, -0.17, 2.33], "O147": [-2.35, 1.81, -1.86], "Mo48": [-0.74, 2.6, 2.3], "Mo41": [-0.71, -2.88, 2.34], "S16": [0.84, 3.54, 0.78], "H181": [-3.09, 1.24, -1.66], "S43": [-0.72, 0.77, 3.86], "S37": [-3.9, 0.74, 0.79], "Mo26": [2.42, 2.6, 2.31], "S47": [-2.32, 3.52, 0.76], "Mo9": [2.4, -2.88, 2.34], "S4": [0.84, -1.97, 3.88], "S11": [3.96, -1.97, 0.79], "Mo23": [3.98, -0.17, 2.34], "S13": [2.39, 0.77, 3.87], "Si69": [-2.29, 2.45, -3.34], "S31": [-0.71, -4.69, 0.78], "O105": [-1.07, 3.53, -3.28], "S3": [2.4, -4.68, 0.79], "Mo1": [0.84, 5.38, 2.33]}, "top, those over 0.1 Å from the start": {"H184": [0.0, 0.0, 0.0], "S44": [-0.85, 0.77, 0.74]}, "end, those over 0.1 Å from the start": {"H184": [-1.64, 1.52, -1.18], "S44": [-0.84, 1.13, 0.67], "Mo12": [0.71, 0.21, 2.23], "S14": [2.25, 1.13, 0.67], "S34": [-2.4, -1.57, 0.64], "Mo42": [-2.45, 0.25, 2.18], "O147": [-2.39, 1.68, -1.82], "Mo48": [-0.88, 3.02, 2.18], "Mo41": [-0.85, -2.45, 2.21], "S16": [0.7, 3.95, 0.66], "H181": [-3.24, 1.55, -1.33], "S43": [-0.87, 1.18, 3.72], "S37": [-4.05, 1.16, 0.64], "Mo26": [2.26, 3.01, 2.19], "S47": [-2.45, 3.94, 0.61], "Mo9": [2.24, -2.46, 2.23], "S4": [0.7, -1.57, 3.76], "S11": [3.78, -1.56, 0.66], "Mo23": [3.84, 0.25, 2.2], "S13": [2.25, 1.17, 3.75], "Si69": [-2.21, 2.32, -3.41], "S31": [-0.84, -4.25, 0.65], "O105": [-0.97, 3.31, -3.24], "S3": [2.24, -4.25, 0.66], "Mo1": [0.69, 5.79, 2.2]}}, "other_routes_in_r²SCAN": ["Its top lies 0.04 eV over the given one's.", "Its top lies 0.05 eV over the given one's."], "run_times": ["r²SCAN relaxation in our DFT code (183 atoms): 63 s on 16 vCPUs (AMD EPYC).", "r²SCAN single point with a search for lower states in our DFT code, 4 runs (183 atoms): 199 to 503 s each on 16 vCPUs (AMD EPYC, Intel Xeon).", "sketches of the reaction's routes from a model of springs: 4 s on 2 vCPUs (AMD EPYC).", "searches for saddles and their ends with a learned potential, and not DFT (183 atoms): 11 s on one shared H100.", "r²SCAN single point in our DFT code, 4 runs (183 atoms): 41 to 107 s each on 16 vCPUs (Intel Xeon).", "r²SCAN relaxation of a reaction's end in our DFT code, 8 runs (183 atoms): 73 to 221 s each on 16 vCPUs (AMD EPYC, Intel Xeon, Intel Xeon 6975P-C).", "r²SCAN elastic band in our DFT code, 3 runs (183 atoms): 583 to 1,329 s each on 16 vCPUs (AMD EPYC, Intel Xeon).", "HSE06 relaxation in our DFT code (183 atoms): 453 s on 16 vCPUs (AMD EPYC).", "HSE06 single point with a search for lower states in our DFT code, 4 runs (183 atoms): 909 to 1,226 s each on 16 vCPUs (AMD EPYC).", "HSE06 relaxation of a reaction's end in our DFT code, 2 runs (183 atoms): 434 to 436 s each on 16 vCPUs (AMD EPYC, Intel Xeon).", "HSE06 elastic band in our DFT code (183 atoms): 3,465 s on 16 vCPUs (Intel Xeon 6975P-C).", "HISS single point with a search for lower states in our DFT code, 4 runs (183 atoms): 1,029 to 3,202 s each on 16 vCPUs (AMD EPYC, Intel Xeon).", "r²SCAN displacements of hydrogen in our DFT code, 3 runs (183 atoms): 124 to 343 s each on 16 vCPUs (AMD EPYC, Intel Xeon)."]}